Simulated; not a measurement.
{"material": "amorphous Ga₀.₈Si₀.₂O₁.₆ on GaN", "family": "amorphous insulators on GaN and silicon carbide", "design": {"channel": "GaN", "host": "Ga", "guest": "Si", "share": 0.2, "nitrogen": 0}, "what": "one periodic stack of amorphous Ga₀.₈Si₀.₂O₁.₆ and GaN(0001), with two interfaces", "formula": "Ga160H18N120O89Si10", "method": "Quenched from the melt with the learned potential PET-MAD, and partly relaxed in r²SCAN with the channel's inner planes held. The barriers use this stack's line-up, HSE06 edges for the channel, and dielectric-dependent PBE0 edges for the vibrating glass. The channel is two mirrored halves, whose backs are capped with hydrogen and face each other across a gap.", "check_against_measurements": {"summary": "Barriers for holes were compared with 18 photoemission values from three groups, mostly of simple oxides on GaN. A change of insulator within one group's values was 0.63 eV off, against 1.03 eV for predicting no change, but among the metal oxides alone it was hardly better than predicting no change. Barriers for electrons failed the same check (1.6 eV off, no better than no change), and oxynitrides, the interface's own dipole and the other properties are unchecked.", "properties": {"barrier for holes": {"bar": "missed, with an error in a change of 0.63 eV, where 0.5 was allowed and predicting no change gives 1.03", "least_change_taken_as_resolved": "0.65 eV"}}, "failed": {"barrier for electrons": "an error in a change of 1.63 eV, against a bar of 0.50 and 1.60 for predicting no change"}}, "known_limit": "Against 12 measured cases on GaN and SiC, ten of this method's conduction edges were within about 0.8 eV, as often high as low. MgO's was about 3 eV too low, and that of an oxide of Al and Ti 1.5 eV too high. So a change in the barrier for electrons between insulators was no better than predicting none.", "caveats": ["By our own rule, a cell is partly crystallised if its cations' strongest Bragg peak is over half a perfect crystal's. Glassy ones have 0.15 to 0.4 of it, and some lie between.", "The hybrid's gaps of these glasses can miss those of real films by about 2 eV either way. Silica's is 9.9 eV against a measured 8.9 (Afanas'ev and Stesmans, 2000), and MgO's barriers on GaN are 2.3 eV for holes and 0.1 for electrons, against a measured 1.2 and 2.8 (Supardan and colleagues, 2019)."], "against_photoemission": "This very pair wasn't compared. In the check's Ga₂O₃ on GaN, the insulator's conduction edge over the channel's valence edge is 0.38 eV below one group's measured value, and the barrier for holes is within 0.1 eV of one group's measured value. This design may miss by another amount.", "quench_ps": 13.8, "partly_crystallised": false, "strongest_bragg_peak_of_the_cations": 0.207, "barriers_ev": {"electrons": 0.85, "holes": 1.632}, "r2scan_gap_at_one_k_point_ev": 2.074, "largest_force_left_ev_angstrom": 0.115, "structure_from_learned_potential": {"lattice_angstrom": [[9.567, 5.524, 0.0], [-9.567, 5.524, 0.0], [0.0, 0.0, 47.381]], "sites_fractional": [["Ga", 0.0101, 0.4987, 0.5919], ["Ga", 0.1583, 0.826, 0.5931], ["Ga", 0.0038, 0.9984, 0.5918], ["Ga", 0.1645, 0.3288, 0.5925], ["Ga", 0.335, 0.6686, 0.5932], ["Ga", 0.3341, 0.1657, 0.5886], ["Ga", 0.4962, 0.4974, 0.5938], ["Ga", 0.6667, 0.8336, 0.5903], ["Ga", 0.4983, 0.9968, 0.5903], ["Ga", 0.6659, 0.3318, 0.5929], ["Ga", 0.8279, 0.668, 0.5951], ["Ga", 0.8333, 0.1674, 0.59], ["N", 0.1691, 0.6665, 0.5784], ["N", 0.3284, 0.9935, 0.5789], ["N", 0.1681, 0.167, 0.5774], ["N", 0.3296, 0.4974, 0.5798], ["N", 0.5014, 0.8337, 0.5777], ["N", 0.5025, 0.3336, 0.5784], ["N", 0.6614, 0.6633, 0.5787], ["N", 0.8368, 0.0004, 0.5786], ["N", 0.6647, 0.1661, 0.5776], ["N", 0.8361, 0.501, 0.5815], ["N", 0.9945, 0.8281, 0.5787], ["N", 0.0008, 0.3287, 0.5771], ["Ga", 0.1674, 0.6667, 0.5375], ["Ga", 0.3321, 0.9981, 0.5373], ["Ga", 0.1662, 0.1671, 0.5368], ["Ga", 0.3329, 0.4997, 0.5382], ["Ga", 0.4999, 0.8329, 0.5369], ["Ga", 0.5013, 0.3343, 0.5373], ["Ga", 0.6661, 0.6657, 0.5377], ["Ga", 0.8343, 0.0001, 0.5373], ["Ga", 0.6664, 0.1671, 0.5369], ["Ga", 0.8339, 0.5007, 0.5387], ["Ga", 0.9989, 0.832, 0.5378], ["Ga", 0.0006, 0.3329, 0.5367], ["N", 0.0, 0.5, 0.5238], ["N", 0.1667, 0.8333, 0.5238], ["N", 0.0, 0.0, 0.5238], ["N", 0.1667, 0.3333, 0.5238], ["N", 0.3333, 0.6667, 0.5238], ["N", 0.3333, 0.1667, 0.5238], ["N", 0.5, 0.5, 0.5238], ["N", 0.6667, 0.8333, 0.5238], ["N", 0.5, 0.0, 0.5238], ["N", 0.6667, 0.3333, 0.5238], ["N", 0.8333, 0.6667, 0.5238], ["N", 0.8333, 0.1667, 0.5238], ["Ga", 0.0, 0.5, 0.4825], ["Ga", 0.1667, 0.8333, 0.4825], ["Ga", 0.0, 0.0, 0.4825], ["Ga", 0.1667, 0.3333, 0.4825], ["Ga", 0.3333, 0.6667, 0.4825], ["Ga", 0.3333, 0.1667, 0.4825], ["Ga", 0.5, 0.5, 0.4825], ["Ga", 0.6667, 0.8333, 0.4825], ["Ga", 0.5, 0.0, 0.4825], ["Ga", 0.6667, 0.3333, 0.4825], ["Ga", 0.8333, 0.6667, 0.4825], ["Ga", 0.8333, 0.1667, 0.4825], ["N", 0.1667, 0.6667, 0.469], ["N", 0.3333, 1.0, 0.469], ["N", 0.1667, 0.1667, 0.469], ["N", 0.3333, 0.5, 0.469], ["N", 0.5, 0.8333, 0.469], ["N", 0.5, 0.3333, 0.469], ["N", 0.6667, 0.6667, 0.469], ["N", 0.8333, 1.0, 0.469], ["N", 0.6667, 0.1667, 0.469], ["N", 0.8333, 0.5, 0.469], ["N", 0.0, 0.8333, 0.469], ["N", 1.0, 0.3333, 0.469], ["Ga", 0.1667, 0.6667, 0.4277], ["Ga", 0.3333, 1.0, 0.4277], ["Ga", 0.1667, 0.1667, 0.4277], ["Ga", 0.3333, 0.5, 0.4277], ["Ga", 0.5, 0.8333, 0.4277], ["Ga", 0.5, 0.3333, 0.4277], ["Ga", 0.6667, 0.6667, 0.4277], ["Ga", 0.8333, 1.0, 0.4277], ["Ga", 0.6667, 0.1667, 0.4277], ["Ga", 0.8333, 0.5, 0.4277], ["Ga", 0.0, 0.8333, 0.4277], ["Ga", 1.0, 0.3333, 0.4277], ["N", 0.0, 0.5, 0.4142], ["N", 0.1667, 0.8333, 0.4142], ["N", 0.0, 0.0, 0.4142], ["N", 0.1667, 0.3333, 0.4142], ["N", 0.3333, 0.6667, 0.4142], ["N", 0.3333, 0.1667, 0.4142], ["N", 0.5, 0.5, 0.4142], ["N", 0.6667, 0.8333, 0.4142], ["N", 0.5, 0.0, 0.4142], ["N", 0.6667, 0.3333, 0.4142], ["N", 0.8333, 0.6667, 0.4142], ["N", 0.8333, 0.1667, 0.4142], ["Ga", 0.0, 0.5, 0.3729], ["Ga", 0.1667, 0.8333, 0.3729], ["Ga", 0.0, 0.0, 0.3729], ["Ga", 0.1667, 0.3333, 0.3729], ["Ga", 0.3333, 0.6667, 0.3729], ["Ga", 0.3333, 0.1667, 0.3729], ["Ga", 0.5, 0.5, 0.3729], ["Ga", 0.6667, 0.8333, 0.3729], ["Ga", 0.5, 0.0, 0.3729], ["Ga", 0.6667, 0.3333, 0.3729], ["Ga", 0.8333, 0.6667, 0.3729], ["Ga", 0.8333, 0.1667, 0.3729], ["N", 0.1667, 0.6667, 0.3594], ["N", 0.3333, 1.0, 0.3594], ["N", 0.1667, 0.1667, 0.3594], ["N", 0.3333, 0.5, 0.3594], ["N", 0.5, 0.8333, 0.3594], ["N", 0.5, 0.3333, 0.3594], ["N", 0.6667, 0.6667, 0.3594], ["N", 0.8333, 1.0, 0.3594], ["N", 0.6667, 0.1667, 0.3594], ["N", 0.8333, 0.5, 0.3594], ["N", 0.0, 0.8333, 0.3594], ["N", 1.0, 0.3333, 0.3594], ["H", 0.3333, 1.0, 0.3379], ["H", 0.1667, 0.1667, 0.3379], ["H", 0.3333, 0.5, 0.3379], ["H", 0.5, 0.8333, 0.3379], ["H", 0.6667, 0.6667, 0.3379], ["H", 0.6667, 0.1667, 0.3379], ["H", 0.8333, 0.5, 0.3379], ["H", 0.0, 0.8333, 0.3379], ["H", 1.0, 0.3333, 0.3379], ["Ga", 0.9997, 0.5003, 0.9983], ["Ga", 0.1646, 0.8267, 0.9969], ["Ga", 0.0058, 0.0012, 0.9996], ["Ga", 0.1696, 0.3386, 0.0015], ["Ga", 0.3377, 0.6685, 0.0025], ["Ga", 0.3367, 0.1722, 0.9989], ["Ga", 0.5052, 0.5017, 0.0013], ["Ga", 0.6695, 0.8306, 0.9993], ["Ga", 0.5046, 0.0025, 0.0012], ["Ga", 0.666, 0.3314, 0.0009], ["Ga", 0.8369, 0.6704, 0.0011], ["Ga", 0.8343, 0.1686, 0.9997], ["N", 0.1671, 0.666, 0.0133], ["N", 0.3319, 0.9987, 0.0107], ["N", 0.1693, 0.17, 0.0135], ["N", 0.3378, 0.5014, 0.0146], ["N", 0.5054, 0.8368, 0.0141], ["N", 0.5016, 0.3324, 0.0145], ["N", 0.6701, 0.669, 0.0149], ["N", 0.8366, 0.0006, 0.012], ["N", 0.6682, 0.1676, 0.0149], ["N", 0.8329, 0.4995, 0.0128], ["N", 0.0072, 0.8365, 0.0137], ["N", 0.0005, 0.3355, 0.0133], ["Ga", 0.166, 0.6668, 0.0544], ["Ga", 0.3322, 0.9994, 0.0536], ["Ga", 0.1671, 0.1669, 0.0546], ["Ga", 0.3341, 0.4999, 0.0553], ["Ga", 0.5014, 0.834, 0.055], ["Ga", 0.5001, 0.3329, 0.055], ["Ga", 0.6672, 0.6673, 0.0552], ["Ga", 0.8338, 0.9999, 0.054], ["Ga", 0.6671, 0.167, 0.0553], ["Ga", 0.8334, 0.4998, 0.0544], ["Ga", 0.0017, 0.8341, 0.0545], ["Ga", 0.9998, 0.334, 0.0545], ["N", 0.0, 0.5, 0.0683], ["N", 0.1667, 0.8333, 0.0683], ["N", 0.0, 0.0, 0.0683], ["N", 0.1667, 0.3333, 0.0683], ["N", 0.3333, 0.6667, 0.0683], ["N", 0.3333, 0.1667, 0.0683], ["N", 0.5, 0.5, 0.0683], ["N", 0.6667, 0.8333, 0.0683], ["N", 0.5, 0.0, 0.0683], ["N", 0.6667, 0.3333, 0.0683], ["N", 0.8333, 0.6667, 0.0683], ["N", 0.8333, 0.1667, 0.0683], ["Ga", 0.0, 0.5, 0.1096], ["Ga", 0.1667, 0.8333, 0.1096], ["Ga", 0.0, 0.0, 0.1096], ["Ga", 0.1667, 0.3333, 0.1096], ["Ga", 0.3333, 0.6667, 0.1096], ["Ga", 0.3333, 0.1667, 0.1096], ["Ga", 0.5, 0.5, 0.1096], ["Ga", 0.6667, 0.8333, 0.1096], ["Ga", 0.5, 0.0, 0.1096], ["Ga", 0.6667, 0.3333, 0.1096], ["Ga", 0.8333, 0.6667, 0.1096], ["Ga", 0.8333, 0.1667, 0.1096], ["N", 0.1667, 0.6667, 0.1231], ["N", 0.3333, 1.0, 0.1231], ["N", 0.1667, 0.1667, 0.1231], ["N", 0.3333, 0.5, 0.1231], ["N", 0.5, 0.8333, 0.1231], ["N", 0.5, 0.3333, 0.1231], ["N", 0.6667, 0.6667, 0.1231], ["N", 0.8333, 1.0, 0.1231], ["N", 0.6667, 0.1667, 0.1231], ["N", 0.8333, 0.5, 0.1231], ["N", 0.0, 0.8333, 0.1231], ["N", 1.0, 0.3333, 0.1231], ["Ga", 0.1667, 0.6667, 0.1644], ["Ga", 0.3333, 1.0, 0.1644], ["Ga", 0.1667, 0.1667, 0.1644], ["Ga", 0.3333, 0.5, 0.1644], ["Ga", 0.5, 0.8333, 0.1644], ["Ga", 0.5, 0.3333, 0.1644], ["Ga", 0.6667, 0.6667, 0.1644], ["Ga", 0.8333, 1.0, 0.1644], ["Ga", 0.6667, 0.1667, 0.1644], ["Ga", 0.8333, 0.5, 0.1644], ["Ga", 0.0, 0.8333, 0.1644], ["Ga", 1.0, 0.3333, 0.1644], ["N", 0.0, 0.5, 0.178], ["N", 0.1667, 0.8333, 0.178], ["N", 0.0, 0.0, 0.178], ["N", 0.1667, 0.3333, 0.178], ["N", 0.3333, 0.6667, 0.178], ["N", 0.3333, 0.1667, 0.178], ["N", 0.5, 0.5, 0.178], ["N", 0.6667, 0.8333, 0.178], ["N", 0.5, 0.0, 0.178], ["N", 0.6667, 0.3333, 0.178], ["N", 0.8333, 0.6667, 0.178], ["N", 0.8333, 0.1667, 0.178], ["Ga", 0.0, 0.5, 0.2193], ["Ga", 0.1667, 0.8333, 0.2193], ["Ga", 0.0, 0.0, 0.2193], ["Ga", 0.1667, 0.3333, 0.2193], ["Ga", 0.3333, 0.6667, 0.2193], ["Ga", 0.3333, 0.1667, 0.2193], ["Ga", 0.5, 0.5, 0.2193], ["Ga", 0.6667, 0.8333, 0.2193], ["Ga", 0.5, 0.0, 0.2193], ["Ga", 0.6667, 0.3333, 0.2193], ["Ga", 0.8333, 0.6667, 0.2193], ["Ga", 0.8333, 0.1667, 0.2193], ["N", 0.1667, 0.6667, 0.2328], ["N", 0.3333, 1.0, 0.2328], ["N", 0.1667, 0.1667, 0.2328], ["N", 0.3333, 0.5, 0.2328], ["N", 0.5, 0.8333, 0.2328], ["N", 0.5, 0.3333, 0.2328], ["N", 0.6667, 0.6667, 0.2328], ["N", 0.8333, 1.0, 0.2328], ["N", 0.6667, 0.1667, 0.2328], ["N", 0.8333, 0.5, 0.2328], ["N", 0.0, 0.8333, 0.2328], ["N", 1.0, 0.3333, 0.2328], ["H", 0.3333, 1.0, 0.2543], ["H", 0.1667, 0.1667, 0.2543], ["H", 0.3333, 0.5, 0.2543], ["H", 0.5, 0.8333, 0.2543], ["H", 0.6667, 0.6667, 0.2543], ["H", 0.6667, 0.1667, 0.2543], ["H", 0.8333, 0.5, 0.2543], ["H", 0.0, 0.8333, 0.2543], ["H", 1.0, 0.3333, 0.2543], ["O", 0.2722, 0.8805, 0.8704], ["O", 0.25, 0.2908, 0.725], ["Ga", 0.8496, 0.466, 0.8051], ["O", 0.2856, 0.5796, 0.8054], ["Si", 0.1704, 0.9456, 0.8772], ["Ga", 0.6689, 0.0731, 0.7602], ["O", 0.0468, 0.1193, 0.7593], ["O", 0.3767, 0.6985, 0.63], ["O", 0.3951, 0.5562, 0.9139], ["O", 0.1495, 0.7225, 0.8278], ["Ga", 0.3025, 0.6929, 0.6636], ["Ga", 0.3592, 0.6822, 0.8964], ["Ga", 0.3599, 0.2157, 0.701], ["O", 0.5106, 0.0124, 0.6302], ["O", 0.8518, 0.7143, 0.964], ["Ga", 0.4398, 0.1934, 0.7698], ["O", 0.5575, 0.5175, 0.8104], ["Ga", 0.264, 0.5097, 0.9407], ["Si", 0.4227, 0.7457, 0.7492], ["Ga", 0.1477, 0.9275, 0.7547], ["O", 0.5546, 0.1063, 0.7817], ["Ga", 0.8845, 0.7216, 0.8887], ["O", 0.6314, 0.2833, 0.9616], ["Ga", 0.4559, 0.5176, 0.6638], ["Ga", 0.9166, 0.9327, 0.7069], ["Ga", 0.7065, 0.6494, 0.8301], ["O", 0.0007, 0.2369, 0.8032], ["Ga", 0.7131, 0.822, 0.7617], ["O", 0.8211, 0.1828, 0.6292], ["O", 0.7888, 0.2854, 0.8199], ["O", 0.9402, 0.5526, 0.7265], ["O", 0.2474, 0.2951, 0.814], ["Si", 0.6695, 0.1635, 0.9482], ["Ga", 0.9423, 0.423, 0.7482], ["O", 0.6487, 0.8041, 0.9601], ["O", 0.6587, 0.3044, 0.6329], ["O", 0.541, 0.0081, 0.9619], ["O", 0.9412, 0.3247, 0.676], ["Ga", 0.4242, 0.3494, 0.8267], ["O", 0.4832, 0.245, 0.8086], ["O", 0.687, 0.8772, 0.6298], ["O", 0.354, 0.675, 0.9642], ["O", 0.9814, 0.7615, 0.679], ["Ga", 0.693, 0.6702, 0.9419], ["O", 0.0358, 0.378, 0.8464], ["O", 0.9796, 0.1305, 0.7093], ["Si", 0.9092, 0.2454, 0.8303], ["Ga", 0.1157, 0.3898, 0.6571], ["Ga", 0.1136, 0.1314, 0.795], ["O", 0.1288, 0.6486, 0.6748], ["O", 0.0089, 0.4943, 0.7859], ["O", 0.8923, 0.5466, 0.6435], ["O", 0.1825, 0.6061, 0.9207], ["O", 0.2201, 0.8705, 0.7238], ["Ga", 0.8558, 0.3663, 0.6447], ["Ga", 0.0028, 0.8545, 0.939], ["O", 0.4152, 0.8606, 0.8195], ["Ga", 0.5831, 0.1588, 0.8209], ["O", 0.4934, 0.468, 0.6312], ["Ga", 0.8447, 0.1814, 0.7016], ["O", 0.4258, 0.8355, 0.6873], ["O", 0.2857, 0.5116, 0.6734], ["O", 0.2455, 0.0803, 0.7781], ["O", 0.2379, 0.097, 0.8623], ["Ga", 0.469, 0.7284, 0.8142], ["O", 0.8247, 0.0891, 0.8428], ["O", 0.8392, 0.8072, 0.9166], ["O", 0.0548, 0.014, 0.6289], ["O", 0.1361, 0.9528, 0.9099], ["O", 0.8597, 0.6269, 0.8207], ["Si", 0.7465, 0.7958, 0.6511], ["O", 0.4282, 0.397, 0.8637], ["O", 0.6589, 0.7894, 0.8256], ["O", 0.5158, 0.9149, 0.7368], ["O", 0.9912, 0.8622, 0.7311], ["O", 0.0937, 0.793, 0.7826], ["O", 0.1312, 0.7898, 0.9571], ["O", 0.7352, 0.415, 0.7747], ["O", 0.2688, 0.7025, 0.7571], ["O", 0.3468, 0.2146, 0.9606], ["Ga", 0.5072, 0.8311, 0.9458], ["O", 0.0481, 0.4483, 0.6274], ["O", 0.4766, 0.8519, 0.9103], ["Ga", 0.603, 0.458, 0.8826], ["O", 0.3374, 0.6844, 0.8587], ["O", 0.3333, 0.161, 0.6289], ["O", 0.5429, 0.5063, 0.9639], ["O", 0.72, 0.6408, 0.8682], ["O", 0.4827, 0.3988, 0.7563], ["O", 0.2062, 0.1455, 0.6768], ["O", 0.1919, 0.2571, 0.9105], ["Ga", 0.5922, 0.1971, 0.8843], ["Si", 0.0881, 0.2326, 0.735], ["Ga", 0.4006, 0.9729, 0.71], ["O", 0.1783, 0.3488, 0.9623], ["O", 0.9984, 0.5138, 0.9601], ["Ga", 0.5201, 0.3507, 0.9416], ["O", 0.8532, 0.9174, 0.6714], ["O", 0.7605, 0.701, 0.7734], ["O", 0.4142, 0.1377, 0.7316], ["Ga", 0.6741, 0.0264, 0.6449], ["O", 0.4448, 0.6467, 0.7257], ["O", 0.689, 0.0346, 0.6837], ["Ga", 0.4136, 0.4632, 0.7281], ["O", 0.1296, 0.7894, 0.6306], ["O", 0.5384, 0.0793, 0.8546], ["O", 0.0687, 0.3657, 0.7385], ["O", 0.0191, 0.8346, 0.8608], ["Si", 0.3003, 0.7982, 0.8454], ["O", 0.5211, 0.7461, 0.7749], ["O", 0.442, 0.1158, 0.6818], ["Ga", 0.1785, 0.1892, 0.9449], ["Ga", 0.4883, 0.1573, 0.6452], ["Ga", 0.1647, 0.4065, 0.8185], ["Ga", 0.0252, 0.8025, 0.8189], ["Si", 0.0279, 0.6876, 0.6551], ["O", 0.0483, 0.0186, 0.9609], ["O", 0.7574, 0.9896, 0.7797], ["O", 0.1696, 0.2835, 0.6334], ["Si", 0.0708, 0.6391, 0.9374], ["O", 0.4707, 0.4151, 0.6944], ["O", 0.734, 0.8683, 0.7239], ["O", 0.6795, 0.366, 0.8658], ["O", 0.7967, 0.717, 0.6307], ["O", 0.9768, 0.6633, 0.9142], ["Ga", 0.1717, 0.6707, 0.7902], ["O", 0.6703, 0.1672, 0.9151], ["O", 0.6488, 0.511, 0.9193], ["Si", 0.185, 0.1436, 0.6435], ["O", 0.8116, 0.1855, 0.9622], ["O", 0.4659, 0.2521, 0.9058], ["O", 0.6038, 0.7063, 0.6721], ["Ga", 0.8136, 0.965, 0.8169], ["Ga", 0.3093, 0.2436, 0.887], ["Ga", 0.5909, 0.838, 0.6987], ["O", 0.9787, 0.9542, 0.8113], ["Ga", 0.0398, 0.7239, 0.7124], ["Ga", 0.6459, 0.5144, 0.7746], ["O", 0.7861, 0.2182, 0.736]]}, "structure_after_r2scan": {"lattice_angstrom": [[9.567, 5.524, 0.0], [-9.567, 5.524, 0.0], [0.0, 0.0, 47.381]], "sites_fractional": [["Ga", 0.0089, 0.4995, 0.5921], ["Ga", 0.157, 0.8264, 0.5935], ["Ga", 0.0027, 0.9992, 0.5921], ["Ga", 0.1632, 0.3299, 0.5927], ["Ga", 0.3338, 0.6695, 0.5935], ["Ga", 0.3324, 0.1665, 0.589], ["Ga", 0.4947, 0.498, 0.594], ["Ga", 0.6657, 0.8344, 0.5905], ["Ga", 0.497, 0.998, 0.5905], ["Ga", 0.6648, 0.3326, 0.5931], ["Ga", 0.8266, 0.6695, 0.5955], ["Ga", 0.8322, 0.1682, 0.5902], ["N", 0.168, 0.6671, 0.5786], ["N", 0.327, 0.9943, 0.5792], ["N", 0.1669, 0.168, 0.5776], ["N", 0.3284, 0.4982, 0.5799], ["N", 0.5005, 0.8348, 0.5779], ["N", 0.5011, 0.334, 0.5786], ["N", 0.6602, 0.6642, 0.5789], ["N", 0.836, 0.0013, 0.5788], ["N", 0.6636, 0.167, 0.5777], ["N", 0.8352, 0.5023, 0.5816], ["N", 0.9937, 0.8291, 0.5789], ["N", 0.9997, 0.3295, 0.5772], ["Ga", 0.1674, 0.6669, 0.5376], ["Ga", 0.332, 0.9981, 0.5374], ["Ga", 0.1662, 0.1673, 0.5369], ["Ga", 0.3328, 0.4997, 0.5383], ["Ga", 0.4999, 0.833, 0.5371], ["Ga", 0.5013, 0.3345, 0.5374], ["Ga", 0.666, 0.6657, 0.5378], ["Ga", 0.8343, 0.0003, 0.5374], ["Ga", 0.6663, 0.1671, 0.537], ["Ga", 0.8338, 0.5009, 0.5387], ["Ga", 0.9988, 0.832, 0.5379], ["Ga", 0.0006, 0.3329, 0.5367], ["N", 0.0, 0.5, 0.5238], ["N", 0.1667, 0.8333, 0.5238], ["N", 0.0, 0.0, 0.5238], ["N", 0.1667, 0.3333, 0.5238], ["N", 0.3333, 0.6667, 0.5238], ["N", 0.3333, 0.1667, 0.5238], ["N", 0.5, 0.5, 0.5238], ["N", 0.6667, 0.8333, 0.5238], ["N", 0.5, 0.0, 0.5238], ["N", 0.6667, 0.3333, 0.5238], ["N", 0.8333, 0.6667, 0.5238], ["N", 0.8333, 0.1667, 0.5238], ["Ga", 0.0, 0.5, 0.4825], ["Ga", 0.1667, 0.8333, 0.4825], ["Ga", 0.0, 0.0, 0.4825], ["Ga", 0.1667, 0.3333, 0.4825], ["Ga", 0.3333, 0.6667, 0.4825], ["Ga", 0.3333, 0.1667, 0.4825], ["Ga", 0.5, 0.5, 0.4825], ["Ga", 0.6667, 0.8333, 0.4825], ["Ga", 0.5, 0.0, 0.4825], ["Ga", 0.6667, 0.3333, 0.4825], ["Ga", 0.8333, 0.6667, 0.4825], ["Ga", 0.8333, 0.1667, 0.4825], ["N", 0.1667, 0.6667, 0.469], ["N", 0.3333, 1.0, 0.469], ["N", 0.1667, 0.1667, 0.469], ["N", 0.3333, 0.5, 0.469], ["N", 0.5, 0.8333, 0.469], ["N", 0.5, 0.3333, 0.469], ["N", 0.6667, 0.6667, 0.469], ["N", 0.8333, 1.0, 0.469], ["N", 0.6667, 0.1667, 0.469], ["N", 0.8333, 0.5, 0.469], ["N", 0.0, 0.8333, 0.469], ["N", 1.0, 0.3333, 0.469], ["Ga", 0.1667, 0.6667, 0.4277], ["Ga", 0.3333, 1.0, 0.4277], ["Ga", 0.1667, 0.1667, 0.4277], ["Ga", 0.3333, 0.5, 0.4277], ["Ga", 0.5, 0.8333, 0.4277], ["Ga", 0.5, 0.3333, 0.4277], ["Ga", 0.6667, 0.6667, 0.4277], ["Ga", 0.8333, 1.0, 0.4277], ["Ga", 0.6667, 0.1667, 0.4277], ["Ga", 0.8333, 0.5, 0.4277], ["Ga", 0.0, 0.8333, 0.4277], ["Ga", 1.0, 0.3333, 0.4277], ["N", 0.0, 0.5, 0.4142], ["N", 0.1667, 0.8333, 0.4142], ["N", 0.0, 0.0, 0.4142], ["N", 0.1667, 0.3333, 0.4142], ["N", 0.3333, 0.6667, 0.4142], ["N", 0.3333, 0.1667, 0.4142], ["N", 0.5, 0.5, 0.4142], ["N", 0.6667, 0.8333, 0.4142], ["N", 0.5, 0.0, 0.4142], ["N", 0.6667, 0.3333, 0.4142], ["N", 0.8333, 0.6667, 0.4142], ["N", 0.8333, 0.1667, 0.4142], ["Ga", 0.0, 0.5, 0.3729], ["Ga", 0.1667, 0.8333, 0.3729], ["Ga", 0.0, 0.0, 0.3729], ["Ga", 0.1667, 0.3333, 0.3729], ["Ga", 0.3333, 0.6667, 0.3729], ["Ga", 0.3333, 0.1667, 0.3729], ["Ga", 0.5, 0.5, 0.3729], ["Ga", 0.6667, 0.8333, 0.3729], ["Ga", 0.5, 0.0, 0.3729], ["Ga", 0.6667, 0.3333, 0.3729], ["Ga", 0.8333, 0.6667, 0.3729], ["Ga", 0.8333, 0.1667, 0.3729], ["N", 0.1667, 0.6667, 0.3594], ["N", 0.3333, 1.0, 0.3594], ["N", 0.1667, 0.1667, 0.3594], ["N", 0.3333, 0.5, 0.3594], ["N", 0.5, 0.8333, 0.3594], ["N", 0.5, 0.3333, 0.3594], ["N", 0.6667, 0.6667, 0.3594], ["N", 0.8333, 1.0, 0.3594], ["N", 0.6667, 0.1667, 0.3594], ["N", 0.8333, 0.5, 0.3594], ["N", 0.0, 0.8333, 0.3594], ["N", 1.0, 0.3333, 0.3594], ["H", 0.3333, 1.0, 0.3379], ["H", 0.1667, 0.1667, 0.3379], ["H", 0.3333, 0.5, 0.3379], ["H", 0.5, 0.8333, 0.3379], ["H", 0.6667, 0.6667, 0.3379], ["H", 0.6667, 0.1667, 0.3379], ["H", 0.8333, 0.5, 0.3379], ["H", 0.0, 0.8333, 0.3379], ["H", 1.0, 0.3333, 0.3379], ["Ga", 0.9998, 0.5008, 0.9983], ["Ga", 0.1642, 0.8264, 0.997], ["Ga", 0.0052, 0.0013, 0.9998], ["Ga", 0.1695, 0.339, 0.0014], ["Ga", 0.3375, 0.668, 0.0021], ["Ga", 0.3364, 0.1723, 0.9989], ["Ga", 0.5055, 0.5017, 0.0015], ["Ga", 0.6693, 0.8304, 0.9992], ["Ga", 0.5047, 0.0023, 0.0011], ["Ga", 0.6661, 0.3312, 0.0009], ["Ga", 0.8364, 0.6706, 0.0012], ["Ga", 0.8345, 0.1693, 0.9996], ["N", 0.1676, 0.6662, 0.0132], ["N", 0.332, 0.9988, 0.0106], ["N", 0.1692, 0.1704, 0.0134], ["N", 0.3379, 0.5016, 0.0144], ["N", 0.5052, 0.8364, 0.0139], ["N", 0.5017, 0.3322, 0.0144], ["N", 0.6699, 0.6693, 0.0149], ["N", 0.8361, 0.0009, 0.0119], ["N", 0.6682, 0.1675, 0.0149], ["N", 0.833, 0.4997, 0.0128], ["N", 0.0072, 0.8368, 0.0137], ["N", 0.0006, 0.336, 0.0132], ["Ga", 0.166, 0.6669, 0.0543], ["Ga", 0.3322, 0.9993, 0.0535], ["Ga", 0.1671, 0.1671, 0.0545], ["Ga", 0.3341, 0.4999, 0.0552], ["Ga", 0.5015, 0.8341, 0.0549], ["Ga", 0.5002, 0.333, 0.055], ["Ga", 0.6672, 0.6673, 0.0552], ["Ga", 0.8337, 1.0, 0.0539], ["Ga", 0.667, 0.167, 0.0553], ["Ga", 0.8333, 0.4998, 0.0543], ["Ga", 0.0017, 0.8341, 0.0545], ["Ga", 0.9998, 0.334, 0.0544], ["N", 0.0, 0.5, 0.0683], ["N", 0.1667, 0.8333, 0.0683], ["N", 0.0, 0.0, 0.0683], ["N", 0.1667, 0.3333, 0.0683], ["N", 0.3333, 0.6667, 0.0683], ["N", 0.3333, 0.1667, 0.0683], ["N", 0.5, 0.5, 0.0683], ["N", 0.6667, 0.8333, 0.0683], ["N", 0.5, 0.0, 0.0683], ["N", 0.6667, 0.3333, 0.0683], ["N", 0.8333, 0.6667, 0.0683], ["N", 0.8333, 0.1667, 0.0683], ["Ga", 0.0, 0.5, 0.1096], ["Ga", 0.1667, 0.8333, 0.1096], ["Ga", 0.0, 0.0, 0.1096], ["Ga", 0.1667, 0.3333, 0.1096], ["Ga", 0.3333, 0.6667, 0.1096], ["Ga", 0.3333, 0.1667, 0.1096], ["Ga", 0.5, 0.5, 0.1096], ["Ga", 0.6667, 0.8333, 0.1096], ["Ga", 0.5, 0.0, 0.1096], ["Ga", 0.6667, 0.3333, 0.1096], ["Ga", 0.8333, 0.6667, 0.1096], ["Ga", 0.8333, 0.1667, 0.1096], ["N", 0.1667, 0.6667, 0.1231], ["N", 0.3333, 1.0, 0.1231], ["N", 0.1667, 0.1667, 0.1231], ["N", 0.3333, 0.5, 0.1231], ["N", 0.5, 0.8333, 0.1231], ["N", 0.5, 0.3333, 0.1231], ["N", 0.6667, 0.6667, 0.1231], ["N", 0.8333, 1.0, 0.1231], ["N", 0.6667, 0.1667, 0.1231], ["N", 0.8333, 0.5, 0.1231], ["N", 0.0, 0.8333, 0.1231], ["N", 1.0, 0.3333, 0.1231], ["Ga", 0.1667, 0.6667, 0.1644], ["Ga", 0.3333, 1.0, 0.1644], ["Ga", 0.1667, 0.1667, 0.1644], ["Ga", 0.3333, 0.5, 0.1644], ["Ga", 0.5, 0.8333, 0.1644], ["Ga", 0.5, 0.3333, 0.1644], ["Ga", 0.6667, 0.6667, 0.1644], ["Ga", 0.8333, 1.0, 0.1644], ["Ga", 0.6667, 0.1667, 0.1644], ["Ga", 0.8333, 0.5, 0.1644], ["Ga", 0.0, 0.8333, 0.1644], ["Ga", 1.0, 0.3333, 0.1644], ["N", 0.0, 0.5, 0.178], ["N", 0.1667, 0.8333, 0.178], ["N", 0.0, 0.0, 0.178], ["N", 0.1667, 0.3333, 0.178], ["N", 0.3333, 0.6667, 0.178], ["N", 0.3333, 0.1667, 0.178], ["N", 0.5, 0.5, 0.178], ["N", 0.6667, 0.8333, 0.178], ["N", 0.5, 0.0, 0.178], ["N", 0.6667, 0.3333, 0.178], ["N", 0.8333, 0.6667, 0.178], ["N", 0.8333, 0.1667, 0.178], ["Ga", 0.0, 0.5, 0.2193], ["Ga", 0.1667, 0.8333, 0.2193], ["Ga", 0.0, 0.0, 0.2193], ["Ga", 0.1667, 0.3333, 0.2193], ["Ga", 0.3333, 0.6667, 0.2193], ["Ga", 0.3333, 0.1667, 0.2193], ["Ga", 0.5, 0.5, 0.2193], ["Ga", 0.6667, 0.8333, 0.2193], ["Ga", 0.5, 0.0, 0.2193], ["Ga", 0.6667, 0.3333, 0.2193], ["Ga", 0.8333, 0.6667, 0.2193], ["Ga", 0.8333, 0.1667, 0.2193], ["N", 0.1667, 0.6667, 0.2328], ["N", 0.3333, 1.0, 0.2328], ["N", 0.1667, 0.1667, 0.2328], ["N", 0.3333, 0.5, 0.2328], ["N", 0.5, 0.8333, 0.2328], ["N", 0.5, 0.3333, 0.2328], ["N", 0.6667, 0.6667, 0.2328], ["N", 0.8333, 1.0, 0.2328], ["N", 0.6667, 0.1667, 0.2328], ["N", 0.8333, 0.5, 0.2328], ["N", 0.0, 0.8333, 0.2328], ["N", 1.0, 0.3333, 0.2328], ["H", 0.3333, 1.0, 0.2543], ["H", 0.1667, 0.1667, 0.2543], ["H", 0.3333, 0.5, 0.2543], ["H", 0.5, 0.8333, 0.2543], ["H", 0.6667, 0.6667, 0.2543], ["H", 0.6667, 0.1667, 0.2543], ["H", 0.8333, 0.5, 0.2543], ["H", 0.0, 0.8333, 0.2543], ["H", 1.0, 0.3333, 0.2543], ["O", 0.2686, 0.88, 0.8707], ["O", 0.245, 0.2917, 0.7253], ["Ga", 0.8441, 0.4673, 0.8052], ["O", 0.2814, 0.5808, 0.8054], ["Si", 0.1671, 0.9451, 0.8775], ["Ga", 0.6642, 0.0747, 0.7606], ["O", 0.042, 0.1204, 0.7596], ["O", 0.3716, 0.6992, 0.6304], ["O", 0.3932, 0.5539, 0.9131], ["O", 0.1449, 0.7231, 0.8283], ["Ga", 0.2981, 0.6951, 0.6641], ["Ga", 0.3579, 0.682, 0.8963], ["Ga", 0.3569, 0.2177, 0.7016], ["O", 0.5089, 0.015, 0.6305], ["O", 0.8493, 0.7133, 0.9641], ["Ga", 0.4355, 0.1953, 0.7704], ["O", 0.5522, 0.5188, 0.8111], ["Ga", 0.2627, 0.5089, 0.9402], ["Si", 0.418, 0.7473, 0.7495], ["Ga", 0.1431, 0.9291, 0.7551], ["O", 0.55, 0.1074, 0.7821], ["Ga", 0.8815, 0.7205, 0.8889], ["O", 0.631, 0.2822, 0.9617], ["Ga", 0.4525, 0.52, 0.6641], ["Ga", 0.9116, 0.9339, 0.7073], ["Ga", 0.7022, 0.651, 0.8305], ["O", 0.9959, 0.2383, 0.8032], ["Ga", 0.7083, 0.8243, 0.7619], ["O", 0.8185, 0.1851, 0.6292], ["O", 0.7841, 0.2869, 0.8199], ["O", 0.9375, 0.5543, 0.7265], ["O", 0.243, 0.2967, 0.8142], ["Si", 0.6693, 0.163, 0.9482], ["Ga", 0.9383, 0.4249, 0.7484], ["O", 0.6471, 0.8025, 0.9599], ["O", 0.6567, 0.3053, 0.6332], ["O", 0.5412, 0.0073, 0.9618], ["O", 0.9375, 0.3264, 0.6766], ["Ga", 0.4189, 0.3506, 0.8273], ["O", 0.4771, 0.2455, 0.8093], ["O", 0.6849, 0.8797, 0.6299], ["O", 0.3539, 0.674, 0.9637], ["O", 0.9778, 0.7643, 0.6793], ["Ga", 0.6911, 0.6682, 0.942], ["O", 0.031, 0.3799, 0.8463], ["O", 0.975, 0.1315, 0.7097], ["Si", 0.9045, 0.247, 0.8303], ["Ga", 0.1121, 0.3913, 0.6576], ["Ga", 0.109, 0.1325, 0.7954], ["O", 0.125, 0.6513, 0.6753], ["O", 0.0037, 0.4963, 0.786], ["O", 0.8893, 0.5484, 0.6439], ["O", 0.1812, 0.6062, 0.9203], ["O", 0.216, 0.8731, 0.7241], ["Ga", 0.8536, 0.3683, 0.6452], ["Ga", 0.9998, 0.8532, 0.9392], ["O", 0.4099, 0.8609, 0.8195], ["Ga", 0.5783, 0.1604, 0.8212], ["O", 0.4889, 0.4693, 0.6314], ["Ga", 0.8409, 0.1831, 0.7022], ["O", 0.4215, 0.8389, 0.6875], ["O", 0.2824, 0.5143, 0.6735], ["O", 0.2413, 0.0821, 0.7784], ["O", 0.235, 0.0962, 0.8624], ["Ga", 0.4645, 0.7293, 0.8143], ["O", 0.8194, 0.091, 0.8428], ["O", 0.8365, 0.8063, 0.9167], ["O", 0.0522, 0.0163, 0.6293], ["O", 0.1333, 0.9523, 0.9101], ["O", 0.8549, 0.6282, 0.8208], ["Si", 0.7435, 0.7982, 0.6514], ["O", 0.4238, 0.3966, 0.8644], ["O", 0.6542, 0.7907, 0.8256], ["O", 0.5114, 0.9167, 0.7372], ["O", 0.9864, 0.8639, 0.7315], ["O", 0.0889, 0.7943, 0.7829], ["O", 0.1291, 0.7891, 0.9571], ["O", 0.7302, 0.4173, 0.7747], ["O", 0.2643, 0.7043, 0.7574], ["O", 0.3449, 0.2141, 0.9605], ["Ga", 0.5068, 0.8308, 0.9454], ["O", 0.045, 0.4496, 0.6278], ["O", 0.4777, 0.8518, 0.9098], ["Ga", 0.5997, 0.4568, 0.8828], ["O", 0.3337, 0.6841, 0.8587], ["O", 0.3303, 0.1626, 0.6293], ["O", 0.5414, 0.5046, 0.964], ["O", 0.7171, 0.6396, 0.8685], ["O", 0.4769, 0.4004, 0.7568], ["O", 0.2031, 0.1469, 0.6772], ["O", 0.1866, 0.2536, 0.9105], ["Ga", 0.59, 0.1963, 0.8844], ["Si", 0.0833, 0.2335, 0.7354], ["Ga", 0.3966, 0.9757, 0.7105], ["O", 0.1773, 0.3487, 0.9621], ["O", 0.9986, 0.5138, 0.9601], ["Ga", 0.5197, 0.3493, 0.9418], ["O", 0.8499, 0.9194, 0.6717], ["O", 0.7544, 0.7022, 0.7736], ["O", 0.4115, 0.1403, 0.7321], ["Ga", 0.6723, 0.0287, 0.6452], ["O", 0.4401, 0.6482, 0.7259], ["O", 0.6856, 0.0374, 0.684], ["Ga", 0.4084, 0.4643, 0.7285], ["O", 0.1266, 0.7908, 0.6309], ["O", 0.5338, 0.0785, 0.8547], ["O", 0.064, 0.3669, 0.7388], ["O", 0.0159, 0.8342, 0.8611], ["Si", 0.2961, 0.798, 0.8456], ["O", 0.5165, 0.748, 0.7751], ["O", 0.4384, 0.1176, 0.682], ["Ga", 0.1762, 0.1882, 0.945], ["Ga", 0.4855, 0.1591, 0.6456], ["Ga", 0.1598, 0.4077, 0.8185], ["Ga", 0.0209, 0.8032, 0.8192], ["Si", 0.0244, 0.69, 0.6556], ["O", 0.0457, 0.0178, 0.961], ["O", 0.7523, 0.9914, 0.7801], ["O", 0.1669, 0.2855, 0.6339], ["Si", 0.0698, 0.6389, 0.9373], ["O", 0.4655, 0.4169, 0.6946], ["O", 0.7287, 0.8699, 0.724], ["O", 0.6731, 0.3636, 0.8653], ["O", 0.7941, 0.7194, 0.631], ["O", 0.9748, 0.6618, 0.9141], ["Ga", 0.1669, 0.6722, 0.7905], ["O", 0.6689, 0.167, 0.915], ["O", 0.6491, 0.5093, 0.9194], ["Si", 0.1822, 0.1456, 0.644], ["O", 0.8116, 0.1852, 0.962], ["O", 0.4631, 0.2501, 0.906], ["O", 0.6003, 0.709, 0.6723], ["Ga", 0.8092, 0.9665, 0.8172], ["Ga", 0.3059, 0.2416, 0.8874], ["Ga", 0.5859, 0.84, 0.6989], ["O", 0.9742, 0.9553, 0.8118], ["Ga", 0.0357, 0.7266, 0.7128], ["Ga", 0.6397, 0.5157, 0.7753], ["O", 0.7819, 0.2196, 0.7364]]}, "definitions": "The barrier for holes is the channel's valence edge less the insulator's, and that for electrons is the insulator's conduction edge less the channel's. By our own rule, the glass's valence edge passes over one filled level for every 20 anions, which in oxides usually puts it 0.2 to 0.7 eV under the highest, and with nitrogen can put it further. Its conduction edge passes over up to as many empty levels that are spread over fewer than ten atoms.", "run_times": ["r²SCAN and HSE06 on the channel's crystal (4 atoms): 11 s on 16 vCPUs (Intel Xeon).", "melt, quench and vibrations of the glass with PET-MAD, 6 runs (117 atoms): 2,373 to 4,207 s each on 4 vCPUs (AMD EPYC).", "r²SCAN relaxation of the glass in the DFT code, 6 runs (117 atoms): 227 to 546 s each on 16 vCPUs (AMD EPYC, Intel Xeon).", "levels of the glass in the DFT code, once with HSE06 and twice with dielectric-dependent PBE0, 6 runs (117 atoms): 322 to 567 s each on 16 vCPUs (AMD EPYC).", "melt and quench of the insulator on the channel with PET-MAD, 10 runs (307 atoms): 1,453 to 2,042 s each on 16 vCPUs (AMD EPYC).", "r²SCAN relaxation of the stack in the DFT code, 10 runs (397 atoms): 385 to 1,086 s each on 16 vCPUs (AMD EPYC, Intel Xeon)."]}